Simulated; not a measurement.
{"formula": "Fe2Mo3O8", "space_group": "P6_3mc", "property": "relaxed structure and ground state", "method": {"name": "r²SCAN+D4", "program": "dft", "in_general": "The crystal is relaxed with density functional theory in a plane-wave PAW code, using r²SCAN+D4, with spin. That is r²SCAN, a meta-GGA functional, with the D4 correction for dispersion forces. DFT starts from a learned potential's guess (PET-MAD or PET-OMat) where that lies near the starting structure, and from the starting structure too where the guess goes far. A few collinear magnetic orders are tried wherever a moment survives, and the relaxation keeps the starting symmetry unless such an order lowers it. All this is at 0 K, for perfectly ordered crystals, without zero-point energy, spin–orbit coupling or a Hubbard U. D4 adds an attraction between pairs of atoms, whose strength goes by their elements, their numbers of neighbours and their estimated charges, and a term for triples. For many elements the pairs' strength can change abruptly with the number of neighbours, which put steps of up to 40 meV per atom in the energies of their measured crystals as we scaled the cells. Such steps turned up with Be, Na, Mg, K, Ca, Cr, Mn, Fe, Co, Ni, Rb, Sr, Tc, Ru, Pd, In, Sn, Cs, Ba, Eu, Re, Os, Tl and Pb, though seldom with some of them. Smaller ones, of up to about 7 meV per atom, also turned up with some of the other elements, most often Mo and W.", "caveats": ["In our tests, without D4, r²SCAN made most magnetic metals' net moments too large, a few by over half. A weak moment can be several times too large, and even a large one may not be real.", "The ground state's runs didn't search the filling of the open d or f shell, so a state of lower energy, perhaps with a gap, may have been missed."]}, "notes": ["In our tests, without D4, r²SCAN made most magnetic metals' net moments too large, a few by over half. A weak moment can be several times too large, and even a large one may not be real.", "The dispersion term of r²SCAN+D4 can change abruptly with an atom's number of neighbours. As we scaled measured crystals' cells, this put steps of up to 39 meV per atom in the energies of some with Fe. We didn't check this crystal or its elements' references for such a step. One could make its cell and energy wrong."], "structure": {"cell": {"a": 5.765, "c": 9.871}, "sites": [["Fe", "2b", "1/3", "2/3", 0], ["Fe", "2b", "1/3", "2/3", 0.4311], ["Mo", "6c", 0.1449, 0.8551, 0.6988], ["O", "2a", 0, 0, 0.0561], ["O", "2b", "1/3", "2/3", 0.8027], ["O", "6c", 0.1687, 0.8313, 0.3176], ["O", "6c", 0.4885, 0.5115, 0.5805]], "relaxed_in": "r²SCAN+D4", "starting_structure": "a measured one from the Crystallography Open Database", "before_relaxation": {"space_group": "P6_3mc", "cell": {"a": 5.781, "c": 10.06}, "sites": [["Fe", "2b", "1/3", "2/3", 0], ["Fe", "2b", "1/3", "2/3", 0.4384], ["Mo", "6c", 0.146, 0.854, 0.7004], ["O", "2a", 0, 0, 0.0581], ["O", "2b", "1/3", "2/3", 0.8018], ["O", "6c", 0.1665, 0.8335, 0.3152], ["O", "6c", 0.4872, 0.5128, 0.5859]]}}, "values": {"volume_Å3_per_atom": 10.93, "density_g_per_cm3": 6.17, "formation_energy_eV_per_atom": -1.937, "band_gap_eV": 0.0, "magnetic_order": "antiferromagnetic", "net_spin_moment_μB_per_formula_unit": 0.0, "largest_atomic_spin_moment_μB": 3.52}, "measured": ["Measured at an unlisted temperature: a = 5.781 Å and c = 10.060 Å (Kanazawa and Sasaki, Acta Crystallographica C, 1986; COD 9007714). The relaxed volume is 2.4% smaller. In the measured cell, the relaxed fractional coordinates put every atom within 0.06 Å of its measured place."], "notes_on_the_results": {"notes": ["Relaxed Fe₂Mo₃O₈: space group P6_3mc, 26 atoms in the primitive cell, 10.93 Å³ per atom, 6.17 g/cm³", "Neighbours: Fe1 has 4 O at 1.95 Å [FeO₄ tetrahedron, angles 105 to 114°]. Fe2 has 6 O (3 at 1.99 and 3 at 2.14 Å) [FeO₆ octahedron, angles 78 to 95°]. Mo has 6 O at 1.97 to 2.14 Å and 2 Mo at 2.51 Å [MoO₆ octahedron, angles 79 to 101°]. O1 has 3 Mo at 2.02 Å. O2 has 1 Fe at 1.95 Å and 3 Mo at 2.14 Å. O3 has 2 Mo at 1.97 Å and 1 Fe at 1.99 Å. O4 has 2 Fe at 1.95 and 2.14 Å and 2 Mo at 2.10 Å. The shortest Fe–Mo distance is 3.24 Å and Fe–Fe 3.40 Å.", "DFT ends in this structure both from the starting structure and from a learned potential's guess.", "Formation energy: −1.937 eV per atom, from ferromagnetic bcc Fe (space group Im-3m), bcc Mo (space group Im-3m) and O₂ molecules.", "Magnetism: antiferromagnetic, with no net moment. Spins are opposed in all of the Fe1–Fe2 pairs at 3.40 Å and in none at 4.25 Å. The spins form alternating (100) layers, 1.7 to 3.3 Å apart. The moments within atomic spheres, whose radii are about 0.4 of each atom's shortest bond and so grow with it, are Fe1 ±3.33; Fe2 ±3.52; Mo ±0.09 and 0.00; O2 ±0.05; O3 ±0.03; O4 ±0.02 μB.", "This is the lowest state found from 22 collinear starts. On one structure close to the final one, rougher runs with fewer k-points give the states these energies in meV per Fe, by the share of Fe1–Fe2 pairs that are opposed: this order (all at 3.36 Å, all at 3.46 Å and none at 4.28 Å), −9.6; all at 3.36 Å, all at 3.46 Å and all at 4.28 Å, −8.5; parallel, 0; none at 3.36 Å, none at 3.46 Å and all at 4.28 Å, +7.3. With each relaxed and with the full k-points, this state lies 11.8 meV per Fe below parallel spins. The list leaves out further states, from +11.4 up.", "The starting symmetry leaves electrons in a partly filled degenerate level, so strains that split it were tried too, and led to this state. Parallel spins weren't found with the same distortion, so the small difference between the two may hold more than a coupling of the spins, and isn't counted as one.", "That distortion shifts atoms by up to 0.05 Å, which is averaged out in the structure above. Before that averaging, Fe2 has 6 O at 1.98 to 2.18 Å.", "Band gap (r²SCAN+D4): none, or under 0.05 eV, as the valence and conduction bands touch or nearly do. The density of states at the Fermi level, averaged over about 0.1 eV, is 0.30 per eV per atom."]}, "run_times": {"this_calculation": ["r²SCAN+D4 single point, 11 runs (26 atoms, spin-polarised): from 55 s to 6.3 min (both of those: 75 k-points, light settings) on 4 vCPUs, summing to 24 min.", "r²SCAN+D4 single point, 3 runs (spin-polarised): from 59 s (26 atoms, 405 k-points) to 3.4 min (26 atoms, 100 k-points, light settings) on 16 vCPUs, summing to 5.8 min.", "r²SCAN+D4 relaxation, 3 runs (26 atoms, spin-polarised): from 98 s (196 k-points, 4 steps) to 8.7 min (144 k-points, 13 steps) on 16 vCPUs (AMD EPYC), summing to 15 min.", "r²SCAN+D4 relaxation, with its SCF unconverged (26 atoms, 75 k-points, spin-polarised, 1 step): 85 s on 16 vCPUs (AMD EPYC).", "r²SCAN+D4 single point, 9 runs (26 atoms, light settings): from 16 s (75 k-points) to 68 s (48 k-points, spin-polarised) on 4 vCPUs, summing to 6.1 min.", "r²SCAN+D4 single point, 36 runs (spin-polarised): from 11 s (26 atoms, 75 k-points, light settings) to 3.7 min (104 atoms, 48 k-points, light settings) on 16 vCPUs, summing to 41 min.", "r²SCAN+D4 relaxation, 26 runs (spin-polarised): from 34 s (26 atoms, 144 k-points, 2 steps) to 5.2 min (52 atoms, 72 k-points, 16 steps) on 16 vCPUs, summing to 52 min.", "r²SCAN+D4 single point with band energies (26 atoms, 384 k-points, bands at 216 k-points, spin-polarised): 3.3 min on 16 vCPUs (AMD EPYC).", "Together these used 34 vCPU-hours."]}}